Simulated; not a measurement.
{"formula": "Ba2MnIr3O12", "space_group": "R-3m", "property": "band gap", "method": {"name": "HSE06, without phonons or spin–orbit coupling", "program": "dft", "known_error": "In our tests HSE06 and r²SCAN disagreed on which magnets are half-metals, as on Co₂MnSi and Co₂FeSi, and we have no test of one spin's gap against measurement."}, "notes": ["HSE06 exaggerates a metal's splitting of the spins, and can make a half-metal of one that really has no such gap, or no moments.", "The calculation keeps the crystal's symmetry, so it could miss a gap that needs orbitals or charges to order, or atoms to pair.", "Spin–orbit coupling, which is left out, can open a gap in a partly filled 4d or 5d shell.", "The remaining notes are on the crystal's structure and ground state.", "Without a U, r²SCAN can turn an insulating oxide or halide with moments into a metal.", "The magnetic orders were compared without spin–orbit coupling, which is strong on Ir, and can change which is lowest.", "r²SCAN can give a metal moments that are too large, or that the real one lacks, and can choose the wrong order."], "caution": "The crystal's structure or ground state is in some doubt; see the notes after the results.", "values": {"band_gap_eV": 0.0, "gap_of_one_spin_eV": 0.51}, "structure": {"cell": {"a": 7.043, "c": 16.964}, "sites": [["Ba", "6c", 0, 0, 0.3524], ["Mn", "3a", 0, 0, 0], ["Ir", "9d", 0.5, 0, 0.5], ["O", "18h", 0.1281, 0.8719, 0.9414], ["O", "18h", 0.1334, 0.8666, 0.2014]], "relaxed_in": "r²SCAN", "starting_structure": "a calculated one from the Alexandria database"}, "ground_state": {"method": "r²SCAN", "program": "dft", "energy_above_hull_meV_per_atom": 53, "band_gap_eV": 0.0, "band_gap_with_spin_orbit_eV": 0.0, "magnetic_order": "ferrimagnetic"}, "notes_on_the_results": {"notes": ["The bands touch, cross or nearly do, so any gap is under 0.05 eV.", "The band edges aren't followed once the gap has closed, so how far the bands overlap or have crossed is unknown.", "It is a half-metal in HSE06: the minority spin has a gap of 0.51 eV, with the Fermi level about 0.3 eV above the gap's lower edge.", "In r²SCAN it isn't a half-metal.", "The remaining notes are on the crystal's structure and ground state.", "The Mn ions lie on a symmetry axis and, by a rough count from the net moment, may have their d level partly filled. Uniform strains that split it led to no clearly lower state, but no run started from a Jahn–Teller distortion that alternates from ion to ion. So r²SCAN could have missed a gap that needs such a distortion, or an order of the orbitals or charges.", "Spin–orbit coupling takes the ground state's density of states at the Fermi level from 0.29 to 0.37 per eV per atom."]}, "run_times": {"this_property": ["HSE06 single point with band energies, 2 runs (18 atoms, 4×4×4 k-mesh, bands at 11 k-points, spin-polarised): 1.8 to 1.9 min each on 16 vCPUs (AMD EPYC).", "PBEsol+U single point, 6 runs (18 atoms, 16 k-points, spin-polarised): 8 to 15 s each on 4 vCPUs (AMD EPYC), summing to 71 s.", "PBEsol+U search for the lowest filling of the orbitals (18 atoms, 16 k-points, spin-polarised, light settings): 39 s on 4 vCPUs (AMD EPYC).", "Together these used 65 vCPU-minutes."]}}